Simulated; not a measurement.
{"formula": "NaRuH2Cl8", "space_group": "C2/m", "property": "magnetic ground state among collinear orders", "method": {"name": "r²SCAN+rVV10", "program": "dft", "known_error": "On insulators without a U in our tests, it told rightly whether a magnet has a net moment or is an antiferromagnet in 124 of 135, missed measured ordered moments by 0.4 μB on average, and gave an order to 9 of 22 that really have none. Its competing phases and elements may have used any of our builds. Put on one zero, their energies agreed within 0.13 meV per atom in nine of ten, but about one magnetic run in fifty ended in another state."}, "notes": ["The moments are spins alone, and a site's is that within a sphere whose radius is about 0.4 of its atom's shortest bond. That holds only a third to three quarters of a 4d or 5d ion's spin.", "A label such as Cl3 counts that element's sites, in the structure's order.", "Without a U, the gap in r²SCAN+rVV10 of a compound with moments on an open d shell can be several times too narrow."], "caution": "Some of these results are doubtful; see the notes after them.", "structure": {"cell": {"a": 9.691, "b": 7.251, "c": 7.642, "beta": 92.69}, "sites": [["Na", "2a", 0, 0, 0], ["Ru", "2c", 0, 0, 0.5], ["H", "4i", 0.2808, 0, 0.8076], ["Cl", "4i", 0.2371, 0, 0.5076], ["Cl", "4i", 0.2905, 0, 0.9783], ["Cl", "8j", 0.0041, 0.2277, 0.7118]], "relaxed_in": "r²SCAN+rVV10", "starting_structure": "a calculated one from the Alexandria database"}, "values": {"magnetic_order": "antiferromagnetic", "kind_of_order_is_decided_in_this_method": true, "net_moment_μB_per_formula_unit": 0.0, "site_moments_μB": {"Ru": [1.77, -1.77], "Cl3": [0.08, -0.08], "Cl1": [0.1, -0.1]}, "list_of_orders": [{"order": "the ground state's order (spins opposed in all of the Ru–Ru pairs at 6.07 Å and all at 7.63 Å)", "energy_meV_per_magnetic_atom": -20}, {"order": "spins opposed in all of the Ru–Ru pairs at 6.07 Å and none at 7.63 Å", "energy_meV_per_magnetic_atom": -19.7}, {"order": "spins opposed in half of the Ru–Ru pairs at 6.07 Å and all at 7.63 Å", "energy_meV_per_magnetic_atom": -12.3}, {"order": "spins opposed in half of the Ru–Ru pairs at 6.07 Å and none at 7.63 Å", "energy_meV_per_magnetic_atom": -11.9}, {"order": "parallel spins", "energy_meV_per_magnetic_atom": 0}]}, "ground_state": {"method": "r²SCAN+rVV10", "program": "dft", "energy_above_hull_meV_per_atom": 7}, "notes_on_the_results": {"notes": ["By their coarse meshes of k-points, the list's energies can be several meV off.", "The crystal's relaxation began in space group P-1 with 12 atoms in the primitive cell, and ended within 0.03 Å of the higher symmetry of space group C2/m.", "Spins are opposed in all of the Ru–Ru pairs at 6.05 Å and in none at 7.25 Å. With its spins parallel, the net moment is 3.00 μB per formula unit, which counts the spin outside the spheres too.", "This is the lowest state found from 11 collinear starts. The list's distances and energies, per Ru, are from rougher runs with fewer k-points, on the structure relaxed from parallel spins. With the two compared states relaxed and with the full k-points, this state lies 21 meV per Ru below parallel spins. The list leaves out further states, from −0.5 up.", "The ground state leaves out spin–orbit coupling, which is strong on Ru, and can change or remove the moments, and with them the order and any gap."]}}